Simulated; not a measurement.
{"formula": "Ga2SbSe4", "space_group": "P4/nnc", "property": "point defect", "of": {"defect": "Sb vacancy"}, "method": {"name": "HSE06 supercell at one k-point, with the atoms held where r²SCAN+rVV10 left them after a search in PBEsol, and corrected for its size", "program": "VASP 6.6.1, with our DFT code for the band gap and the permittivities, and pydefect 0.10.1 for the correction"}, "notes": ["Charges from +3 to −3 were calculated, in a supercell of 56 atoms whose images lie 10.8 Å apart. There, at one mean-value k-point, away from Γ, VASP relaxed 22 defect structures with PBEsol, and then, with r²SCAN+rVV10, the best at each charge that the defect held. A relaxation stops, often at its first step in the second functional, once it is predicted to gain under 4 meV more in the first or 8 meV in the second, and that gain is counted. One that runs out of steps may have up to 50 meV left. The size correction (after Kumagai and Oba) uses a static permittivity of 11 to 27 by axis.", "Only the nearest neighbours are listed, so longer bonds may be left out.", "The remaining notes are on the crystal's structure and ground state.", "The gap in r²SCAN+rVV10 is typically 20 to 30% too narrow, by our tests."], "caution": "Some of these results are doubtful; see the notes after them.", "values": {"host_band_gap_eV": 2.48, "stable_charges": null, "transition_levels": [{"charges": "-1/-2", "above_valence_band_eV": 1.51, "below_conduction_band_eV": 0.97}, {"charges": "-2/-3", "above_valence_band_eV": 1.85, "below_conduction_band_eV": 0.63}]}, "structure": {"origin_choice": 2, "cell": {"a": 7.666, "c": 12.523}, "sites": [["Ga", "4c", 0.25, 0.75, 0.75], ["Ga", "4d", 0.25, 0.75, 0], ["Sb", "4e", 0.25, 0.25, 0.128], ["Se", "16k", 0.0746, 0.585, 0.126]], "relaxed_in": "r²SCAN+rVV10", "starting_structure": "a guess, made by putting other elements into another crystal's structure, and relaxing or resizing it with learned potentials"}, "ground_state": {"method": "r²SCAN+rVV10", "program": "our DFT code", "energy_above_hull_meV_per_atom": 0, "magnetic_order": "none"}, "notes_on_the_results": {"notes": ["VASP then ran HSE06 on six of the defect's structures and on the perfect cell, with the atoms held. Those are the states that were stable in r²SCAN or might become so, and the hybrid hasn't tested any other charge. The valence-band top is the perfect cell's highest level, moved by r²SCAN's step from its k-point to the true top, and the gap of 2.5 eV is HSE06's by our DFT code. These values leave out spin–orbit coupling, which narrows the ground state's gap by 0.07 eV.", "A charge of +3 isn't counted, since its last carriers are probably the band's own, which only so small a cell holds near the defect.", "As the Fermi level rises through the gap, the defect's charge seems to go from +3 to −1, then −2, then −3. (+3/−1) isn't settled: at a charge of 0, the search for a trapped hole found only one that has at most a quarter of its orbital on any one atom, and whose depth this method can't give. Such a carrier can still be a small polaron that one atom shares with its neighbours. By r²SCAN or r²SCAN+rVV10, with the self-interaction taken out, most that we examined had over two thirds of their orbital on seven atoms. Whatever that state's energy, the charges +1 and −1 cross 0.35 eV above the valence-band top and 2.13 eV below the conduction-band bottom, so the acceptor level is at least that deep. The charge of +3 may not be stable at all, since the state at a charge of 0 may lie lower. (−1/−2) lies 1.51 eV above the valence-band top and 0.97 eV below the conduction-band bottom. (−2/−3) lies 1.85 eV above the valence-band top and 0.63 eV below the conduction-band bottom.", "Counting from the valence-band top, the study from r²SCAN+rVV10's energies, in the same gap, has (+3/−1) unsettled at 0.24 eV; (−1/−2) at 1.44 eV; (−2/−3) at 1.77 eV. Not all of that study's levels are settled.", "At a charge of −1, one Sb atom nearby moves 1.5 Å, to lie between two empty sites, and then has 8 Se at 3.00 to 3.30 Å. At a charge of +3, one Sb atom nearby moves 1.6 Å, to lie between two empty sites, and then has 8 Se at 2.87 to 3.42 Å. At a charge of −2, with one unpaired electron and 79% of the atoms' spin on one Sb, its 4 nearest Se (at first 2.90 Å away) move about 0.05 Å inwards, and its nearest Sb (at first 3.05 Å away) moves about 0.25 Å inwards. At a charge of −3, its 4 nearest Se (at first 2.90 Å away) move about 0.05 Å inwards, and its nearest Sb (at first 3.05 Å away) moves about 0.1 Å outwards.", "At a charge of +3 at least one starting structure didn't settle, or rearranged the whole cell, and is left out.", "These further numbers aren't settled. By HSE06's own states, at +3, +2, +1, −1, −2 and −3, (+3/−1) lies 0.41 eV above the valence-band top.", "HSE06 often makes so wide a gap too narrow, by a few tenths of an eV or, in the widest, by over 2 eV, so levels may lie further from one edge or both than is given, and one just inside the true gap may be missed."], "on_the_method": {"known_error": "This sort of defect wasn't checked systematically, but donors' levels deeper than 0.1 eV were 0.3 eV from measured ones on average, and anion vacancies' 0.5 eV."}}, "run_times": {"this_property": ["Our DFT code, r²SCAN single point (28 atoms, 18 k-points): 26 s on 4 vCPUs (Intel Xeon).", "Our DFT code, r²SCAN single point (28 atoms, 75 k-points): 8 s on 16 vCPUs (AMD EPYC).", "Our DFT code, r²SCAN single point with band energies (28 atoms, 18 k-points, bands at 24 k-points): 14 s on 16 vCPUs (AMD EPYC).", "Our DFT code, r²SCAN single point with band energies, 2 runs (28 atoms): 25 s (18 k-points, bands at 3 k-points) and 49 s (32 k-points, bands at 4 k-points) on 4 vCPUs (Intel Xeon).", "Our DFT code, HSE06 single point with band energies (28 atoms, 18 k-points, bands at 2 k-points): 3.5 min on 32 vCPUs (Intel Xeon).", "Our DFT code, r²SCAN DFPT Γ-point phonons, permittivity and Born charges with their ground state (28 atoms, 36 k-points, further k-points of its own for the field's response): 1.7 min on 16 vCPUs (AMD EPYC).", "pydefect, finite-size charge corrections, 58 runs: 2 to 4 s each on 4 vCPUs (AMD EPYC), summing to 2.7 min.", "Its runs, timed or not, include those on the perfect crystal, and the semilocal search for the defect's structures."]}}